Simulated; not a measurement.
{"formula": "PbCl2", "space_group": "Pnma", "property": "Bader charges", "method": {"name": "r²SCAN+rVV10, with Bader's analysis of the density", "program": "our DFT code", "known_error": "In our tests on over 100 crystals, our DFT code's and VASP's mean charges of an element differed by 0.01 e in the median, and by about 0.3 e at most, in perchlorates, where our DFT code's match a calculation with all the electrons."}, "notes": ["A Bader charge is not an oxidation state: in a salt it's usually smaller, and in an alloy it also counts how the atoms share the space.", "Our own script averages the atoms' charges, and gives any maximum of the density on a bond between two like atoms of a non-metal or metalloid to those atoms.", "The values leave out spin–orbit coupling.", "The remaining notes are on the crystal's structure and ground state.", "Without spin–orbit coupling, the gap in r²SCAN+rVV10 of a halide of Tl or Pb is typically about 10% too narrow.", "With spin–orbit coupling a gap in r²SCAN+rVV10 is usually too narrow, so it needn't be nearer the real one than the gap without."], "caution": "The crystal's structure or ground state is in some doubt; see the notes after the results.", "structure": {"cell": {"a": 7.715, "b": 4.138, "c": 9.826}, "sites": [["Pb", "4c", 0.1866, 0.25, 0.1578], ["Cl", "4c", 0.001, 0.25, 0.6883], ["Cl", "4c", 0.3331, 0.25, 0.4469]], "relaxed_in": "r²SCAN+rVV10", "starting_structure": "a calculated one from the Materials Project"}, "values": {"mean_charges_e": {"Pb": 1.36, "Cl": -0.68}, "mean_basin_volumes_Å3": {"Pb": 22.7, "Cl": 27.9}}, "ground_state": {"method": "r²SCAN+rVV10", "program": "our DFT code", "energy_above_hull_meV_per_atom": 16, "magnetic_order": "none"}, "notes_on_the_results": {"notes": ["The remaining notes are on the crystal's structure and ground state.", "The crystal's relaxation began in space group P2_1/c with 24 atoms in the primitive cell, and ended within 0.03 Å of the higher symmetry of space group Pnma.", "The crystal lies 16 meV per atom above another structure of this formula, a measured one (COD 9009195) in space group Pnma too but with its atoms arranged differently."]}, "run_times": {"this_property": ["Our DFT code, r²SCAN+rVV10 single point with Bader charges (12 atoms, 120 k-points): 23 s on 4 vCPUs (AMD EPYC)."]}}